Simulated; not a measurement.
{"series": "The size of Au on a site of Ta in metals", "what_changes": "the host", "about": "These values are gathered from the members' own records, and the series may have further members that aren't given here. A pair of members is compared in the methods that have both. The methods disagree on it if two put it in opposite orders, each by more than any stated margin, and it's otherwise too close to tell if one is within that margin. Signs are counted likewise. A percentage is null where the mean size is within the margin. Agreement between methods doesn't show that they're right.", "quantities": [{"quantity": "the relaxation volume, in Å³", "methods_and_checks": ["Plane-wave PAW DFT, from supercells' stresses, with each method on its own lattice. On about 4×4×4 k-points the main method (PBEsol, or RPBE in Fe, Co and Ni) missed 63 measured volumes of solutes and vacancies in elemental metals by just over 25% of their mean size on average, with every clear sign right, which narrowly fails a mark that was set beforehand. It was worst in iron and for both vacancies that were checked, whose contractions came out about twice the measured ones. No compound was checked. The series' departures from straight lines depend on the k-mesh, and are unsure."], "members": [{"member": "WC-type TaN", "PBEsol": 3.4, "r²SCAN": 3.6, "RPBE": 4.1}, {"member": "rock-salt TaC", "PBEsol": 3.8, "r²SCAN": 4.4, "RPBE": 4.5}], "agreement": {"margin": 0.7, "all methods": {"on_each_member's_sign": {"agree": 2, "disagree": 0}, "on_each_pair's_order": {"agree": 0, "disagree": 0, "too_close_to_tell": 1}}, "r²SCAN against PBEsol": {"on_each_member's_sign": {"agree": 2, "disagree": 0}, "on_each_pair's_order": {"agree": 0, "disagree": 0, "too_close_to_tell": 1}, "mean_difference": 0.4, "mean_absolute_difference_as_percent_of_the_mean_size": 11.1, "mean_absolute_difference_in_changes_between_members_as_percent_of_their_mean_size": null}, "RPBE against PBEsol": {"on_each_member's_sign": {"agree": 2, "disagree": 0}, "on_each_pair's_order": {"agree": 0, "disagree": 0, "too_close_to_tell": 1}, "mean_difference": 0.7, "mean_absolute_difference_as_percent_of_the_mean_size": 19.4, "mean_absolute_difference_in_changes_between_members_as_percent_of_their_mean_size": null}}}]}